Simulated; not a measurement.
{"formula": "C14H14S2", "space_group": "P2_1", "property": "orbital make-up of the electronic states", "method": {"name": "r²SCAN+rVV10, with Löwdin's projections of the states", "program": "our DFT code", "known_error": "In our tests on 61 crystals, our DFT code and VASP agreed within 0.05 eV on a centre and 1 point on a share nine times in ten, but another choice of orbitals often changes a share by 10 to 60% of itself, and typically moves a centre by 0.1 eV, or by 0.3 for an early metal's d and 0.7 for a metal's p."}, "notes": ["Our DFT code projects the states on free atoms' orbitals, made orthogonal by Löwdin's method, and our own script averages over energy, so counts and shares are approximate.", "A shell's centre is the mean energy of the middle 80% of its filled states, over all its element's atoms, and its marks are the means around their 10% and 90% points. Its count includes its share of the bonds, so a formally empty shell has one too.", "Energies are from the valence-band top, and states are counted down to −12 eV, or −17 for C 2p and S 3p. A shell may have gaps between its marks, so its centre is a mean and needn't be a level. Weight in a distant band can pull a mark far out, and the centre too.", "The shares of the highest filled and the lowest empty state are means over any states that are degenerate with them. Those within 0.3 eV can differ, since a flatter band nearby can outweigh that state.", "The rest of the states lies in shells that aren't named, such as most elements' outer s, or in no orbital, as between the atoms.", "The remaining notes are on the crystal's structure and ground state.", "In a crystal of molecules, the gap in r²SCAN+rVV10 was typically 35 to 45% narrower than by G₀W₀ in our tests."], "structure": {"cell": {"a": 7.353, "b": 5.654, "c": 14.558, "beta": 93.32}, "sites": [["C", "2a", 0.0186, 0, 0.4156], ["C", "2a", 0.0316, 0.0735, 0.6768], ["C", "2a", 0.1368, 0.6299, 0.3662], ["C", "2a", 0.1504, 0.4461, 0.6263], ["C", "2a", 0.1359, 0.0808, 0.1777], ["C", "2a", 0.1652, 0.844, 0.4123], ["C", "2a", 0.1753, 0.2322, 0.6734], ["C", "2a", 0.167, 0.1988, 0.0132], ["C", "2a", 0.1976, 0.0324, 0.0833], ["C", "2a", 0.2205, 0.1574, 0.9248], ["C", "2a", 0.2842, 0.8214, 0.0621], ["C", "2a", 0.3095, 0.9474, 0.9056], ["C", "2a", 0.3465, 0.9104, 0.4571], ["C", "2a", 0.341, 0.778, 0.9743], ["H", "2a", 0.037, 0.1667, 0.4518], ["H", "2a", -0.0077, 0.1325, 0.1747], ["H", "2a", 0.0511, 0.907, 0.7127], ["H", "2a", 0.0978, 0.3629, 0.0278], ["H", "2a", 0.1528, 0.9265, 0.2222], ["H", "2a", 0.1953, 0.2891, 0.8714], ["H", "2a", 0.2134, 0.2269, 0.21], ["H", "2a", 0.2485, 0.5049, 0.3632], ["H", "2a", 0.262, 0.5711, 0.6234], ["H", "2a", 0.3087, 0.688, 0.1151], ["H", "2a", 0.3336, 0.9631, 0.5288], ["H", "2a", 0.4038, 0.062, 0.4219], ["H", "2a", 0.4114, 0.6147, 0.9598], ["H", "2a", 0.4438, 0.7658, 0.455], ["S", "2a", 0.3876, 0.8745, 0.7955], ["S", "2a", 0.3971, 0.1839, 0.7262]], "relaxed_in": "r²SCAN+rVV10", "starting_structure": "a measured one from the Crystallography Open Database"}, "values": {"filled_shells": {"C 2p": {"electrons_per_atom": 3.1, "centre_eV": -5.04, "lower_mark_eV": null, "upper_mark_eV": -1.1}, "H 1s": {"electrons_per_atom": 0.7, "centre_eV": -5.3, "lower_mark_eV": -9.5, "upper_mark_eV": -2.9}, "S 3p": {"electrons_per_atom": 4.1, "centre_eV": -3.27, "lower_mark_eV": -8.7, "upper_mark_eV": -0.1}}, "shares_within_0.3_eV_of_the_valence_band_top_percent": {"C 2p": 56, "S 3p": 38, "H 1s": 3, "the rest": 3}, "shares_within_0.3_eV_of_the_conduction_band_bottom_percent": {"C 2p": 55, "S 3p": 28, "H 1s": 2, "the rest": 14}, "shares_of_the_highest_filled_state_percent": {"C 2p": 59, "S 3p": 35, "H 1s": 3, "the rest": 3}, "shares_of_the_lowest_empty_state_percent": {"C 2p": 70, "S 3p": 16, "H 1s": 1, "the rest": 13}}, "ground_state": {"method": "r²SCAN+rVV10", "program": "our DFT code", "energy_above_hull_meV_per_atom": 123, "magnetic_order": "none"}, "notes_on_the_results": {"notes": ["Part of C 2p lies far down, among the s bands, which pull its lower mark down to −11.2 eV, so that isn't given as a value.", "The remaining notes are on the crystal's structure and ground state.", "Its volume ends 6% smaller than in the measured structure from which it began. The calculation leaves out thermal and zero-point expansion."]}, "run_times": {"this_property": ["Our DFT code, r²SCAN+rVV10 single point with density of states (60 atoms, 60 k-points, 320-point k-mesh for the density of states): 6.6 min on 16 vCPUs (Intel Xeon)."]}}